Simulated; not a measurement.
{"formula": "Zr3Ti2Co3", "space_group": "Cmcm", "property": "relaxed structure and formation energy", "method": {"name": "r²SCAN", "program": "dft", "known_error": "On magnetic metals in our tests, it missed measured formation enthalpies by 0.08 eV per atom and volumes by 2% on average. Its competing phases and elements may have used any of our builds. Put on one zero, their energies agreed within 0.13 meV per atom in nine of ten, but about one magnetic run in fifty ended in another state."}, "notes": ["A learned potential took the relaxation's first steps, and DFT finished it. No distortion of lower symmetry was looked for, except any that an order of spins or orbitals brings, so the crystal may be unstable against one.", "The hull is built from a list of measured and predicted phases of these elements, in the same method. Most of those were relaxed by a learned potential and then loosely by DFT, which in a few left the potential's cell as it was.", "In our tests the cohesive energies of 22 transition metals missed by 0.4 eV per atom on average, and a compound carries its elements' errors in proportion.", "The states at the Fermi level are averaged over about 0.1 eV.", "A label such as Zr1 counts that element's sites, in the structure's order.", "The formation energy is relative to ω-Zr (lower in r²SCAN than its usual form), ω-Ti (lower in r²SCAN than its usual form) and ferromagnetic fcc Co (lower in r²SCAN than its usual form).", "Our list of phases has no other structure of this formula, so none was compared.", "r²SCAN puts the magnetic metals Cr, Fe and Co too low in energy beside many of their compounds, so one that has been made can seem unstable, most of all where that element is among its competing phases. In our tests, the formation energies of CoSb, Co₂P, Zr₂Co, HfCo₂, FeGe, FeSi and Cr₃Si lay about 0.1 to 0.2 eV per atom above measured ones, but those of Pt's alloys with Cr or Fe (CrPt₃, FePt, FePt₃ and Fe₃Pt) lay about as far below.", "r²SCAN can give a metal moments that are too large, or that the real one lacks, and can choose the wrong order."], "values": {"formation_energy_eV_per_atom": -0.186, "energy_above_hull_meV_per_atom": 97, "cohesive_energy_eV_per_atom": 5.26, "band_gap_eV": 0.0, "states_at_fermi_level_per_eV_per_atom": 0.91, "unenhanced_sommerfeld_coefficient_mJ_per_K2_per_mol_of_atoms": 2.15, "density_g_per_cm3": 6.84, "volume_Å3_per_atom": 16.57, "magnetic_order": "antiferromagnetic", "kind_of_order_is_decided_in_this_method": true, "net_moment_μB_per_formula_unit": 0.0, "dimensions_of_bonding": 3, "is_polar": false, "nearest_neighbours_Å": {"Ti–Co": 2.31, "Zr–Co": 2.68}, "neighbours": {"Zr1": "5 Co (2 at 2.71, 2 at 3.15 and 1 at 3.44 Å), 4 Ti at 3.03 Å and 6 Zr (4 at 3.30 and 2 at 3.34 Å)", "Zr2": "6 Co (4 at 2.68 and 2 at 2.92 Å), 3 Ti (2 at 3.09 and 1 at 3.13 Å) and 5 Zr (2 at 3.30, 2 at 3.34 and 1 at 3.47 Å)", "Ti": "4 Co (2 at 2.31, 1 at 2.54 and 1 at 2.75 Å), 4 Ti (2 at 2.90 and 2 at 3.34 Å) and 5 Zr (2 at 3.03, 2 at 3.09 and 1 at 3.13 Å)", "Co1": "7 Zr (4 at 2.68, 2 at 2.71 and 1 at 3.44 Å), 2 Ti at 2.75 Å and 2 Co at 3.34 Å", "Co2": "3 Ti (2 at 2.31 and 1 at 2.54 Å), 1 Co at 2.40 Å and 5 Zr (2 at 2.68, 2 at 2.92 and 1 at 3.15 Å)"}, "lowest_mixture_of_other_formulas": [{"formula": "TiCo", "space_group": "Pm-3m", "share_of_atoms": 0.5, "formation_energy_eV_per_atom": -0.408, "structure_is_from": "the Materials Project"}, {"formula": "ZrCo", "space_group": "Pm-3m", "share_of_atoms": 0.25, "formation_energy_eV_per_atom": -0.318, "structure_is_from": "the Materials Project"}, {"formula": "Zr", "share_of_atoms": 0.25}], "energy_above_that_mixture_meV_per_atom": 97}, "structure": {"cell": {"a": 3.338, "b": 11.138, "c": 14.259}, "sites": [["Zr", "4c", 0, 0.157, 0.25], ["Zr", "8f", 0, 0.4539, 0.1284], ["Ti", "8f", 0, 0.2717, 0.5816], ["Co", "4c", 0, 0.8485, 0.25], ["Co", "8f", 0, 0.0985, 0.0342]], "relaxed_in": "r²SCAN", "before_relaxation": {"source": "a calculated one from the Alexandria database", "space_group": "Cmcm", "cell": {"a": 3.395, "b": 11.07, "c": 14.215}, "sites": [["Zr", "4c", 0, 0.1597, 0.25], ["Zr", "8f", 0, 0.4537, 0.1297], ["Ti", "8f", 0, 0.27, 0.5819], ["Co", "4c", 0, 0.851, 0.25], ["Co", "8f", 0, 0.0989, 0.0346]]}}, "notes_on_the_results": {"notes": ["The relaxed crystal is itself among the listed phases, one from Alexandria."]}, "run_times": {"relaxation_and_ground_state": ["The learned potential PET-OMat, first guess at the structure, which DFT may not use (16 atoms): 9 s on 4 vCPUs (Intel Xeon).", "r²SCAN single point, 4 runs (16 atoms): from 30 s (192 k-points, light settings) to 92 s (192 k-points, spin-polarised, light settings) on 4 vCPUs (Intel Xeon), summing to 4.3 min.", "r²SCAN single point, 9 runs (spin-polarised): from 27 s (16 atoms, 192 k-points, light settings) to 2.8 min (64 atoms, 80 k-points, light settings) on 16 vCPUs, summing to 13 min.", "r²SCAN single point (32 atoms, 96 k-points, spin-polarised, light settings): 4 s on one H100 GPU.", "r²SCAN relaxation, 2 runs (spin-polarised): 60 s (16 atoms, 225 k-points, 6 steps) and 3.2 min (32 atoms, 80 k-points, 7 steps) on 16 vCPUs.", "r²SCAN relaxation (16 atoms, 160 k-points, 7 steps): 44 s on 4 vCPUs (AMD EPYC 9R05).", "r²SCAN relaxation (32 atoms, 80 k-points, spin-polarised, 7 steps): 7 s on one H100 GPU.", "r²SCAN single point (32 atoms, 96 k-points, spin-polarised, light settings): 16 s on one H100 GPU.", "r²SCAN single point with band energies (16 atoms, 384 k-points, bands at 188 k-points, spin-polarised): 1.7 min on 16 vCPUs (AMD EPYC).", "Together these used 5.2 vCPU-hours and 27 s of an H100."]}}